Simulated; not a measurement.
{"formula": "ZrO2", "crystal": "monoclinic ZrO2", "space_group": "P2_1/c", "property": "how much a point defect lowers the lattice thermal conductivity", "of": {"defect": "C on O's site", "site": "4e (0.4302, 0.1654, 0.6567)", "charge": -2, "unpaired_electrons": 0, "guest's_distance_from_that_site_in_r²SCAN_Å": 0.25, "masses_amu": {"C": 12.0, "O": 16.0}, "1e20_per_cm3_as_percent_of_the_atoms": 0.12}, "series": ["Defects on O's site in monoclinic ZrO2, at a charge of −2, as scatterers of heat", "C on O's site in monoclinic ZrO2, at each charge, as a scatterer of heat", "C on O's site in different crystals, at a charge of −2, as a scatterer of heat"], "method": {"programs": "VASP 6.6.1 for the forces, phono3py 4.13 for three-phonon scattering and the Boltzmann equation, FourPhonon 1.3 for four-phonon scattering, and our own scripts for the sum over the three lowest branches, isotope scattering (by Tamura's formula), relaxations, force constants and T-matrix", "steps": ["The defect's spin and starting structure were taken from a separate search of ours in VASP, among several structures. By that search's energies in r²SCAN, set against HSE06's band edges, this is its stable charge for Fermi levels from 3.34 to 5.21 eV above the valence-band top, in a gap of 5.21 eV.", "It was relaxed in r²SCAN in supercells of 72 and 144 sites, and from r²SCAN's structure in HSE06 and in PBEsol in 72, each at that method's own lattice constants, in a uniform background charge. Its distances and stretching constants are given for the large supercell in r²SCAN, and for the small one in the other two.", "In each of those, force constants were calculated for the guest and its first neighbours, and for any far-moved or spin-bearing atoms and their neighbours, by moves of ±0.02 Å, with symmetry used for equivalent atoms. In r²SCAN's small supercell that was done for the nearest 14 atoms, out to about the second neighbours, and every method takes the outer ones' part from there. HSE06 and PBEsol take the change from the small supercell to the large one from r²SCAN. Further out, to about 9 Å, the change in the force constants comes from the defect's strain and the pure crystal's third-order constants.", "Each phonon's rate of scattering is the T-matrix's, which holds to all orders for one defect in an endless crystal (after Mingo and others, 2010). It's averaged over the defect's orientations, multiplied by the concentration, and added to the phonon's other rates. A rate that is given for a frequency is a weighted mean over the phonons within about 12% of it, each scaled to it as the fourth power (or within about 20% and as the square, for the pure crystal's). So near a sharp resonance it can be far from the rate at that very frequency. Mass and bonds interfere, so their separate parts don't add up to the whole. A resonance here is a frequency at which one scattering channel's phase shift rises through an odd multiple of π/2, where that channel scatters as strongly as it can. It may be sharp or very broad, and is counted only if the shift goes on by at least 0.1π before it falls back. The shifts are found with the crystal's spectrum smoothed over about 0.2% of its highest frequency, so a resonance that needs a sharper feature of that spectrum, such as a flat band's edge, isn't counted. In 200 tests on coarser grids of frequencies and wavevectors, 96% gave the same result within 3%. In the others the lowest resonance moved by up to 60%, or was found on only one grid.", "The pure crystal was relaxed in each method, at 0 K and with no thermal expansion. HSE06's was relaxed in r²SCAN with the hybrid's change in the forces and stress added, as found in a supercell of 72 atoms.", "Its harmonic force constants come from moving each atom by ±0.02 Å, in r²SCAN in a supercell of 144 atoms. HSE06's and PBEsol's are those, plus the method's own difference from r²SCAN in 72 atoms. Each supercell has one k-point, away from Γ, and a cutoff of 420 eV. The dipoles' long-range part has VASP's Born charges in PBEsol, and the electronic permittivity in r²SCAN from our DFT code. It's multiplied by 1.04 in HSE06 and 0.92 in PBEsol, as fitted to their distant force constants.", "Its third- and fourth-order constants were fitted to the forces in small, randomly shaken supercells, in r²SCAN and in PBEsol. HSE06 has no fit of its own. It takes r²SCAN's, with the third order multiplied by 1.03, the ratio of the two methods' cubic forces in one shaken supercell.", "The conductivity is the lattice's alone, with three-phonon, four-phonon and natural isotope scattering, and is a mean over directions unless one is named. Relaxation times were summed over a mesh of 2,197 wavevectors, except in the three lowest branches, which our own script summed over 6,000 distinct ones that crowd towards Γ. There the three- and four-phonon rates are interpolated, with the three-phonon ones near Γ calculated on meshes two and four times as fine. For longer waves than were calculated, both are taken to fall as the square of the frequency. What the full solution of the Boltzmann equation adds to the relaxation times' result was taken from a mesh of 125 wavevectors, and the tunnelling between branches was added."], "known_error": "This method missed our pass mark against measurements at 300 K. For 11 impurities that give few free carriers, r²SCAN's added thermal resistivity is typically off by a factor of 1.6, either way, where the mark was 1.5. The worst three are off by 2.5 to 3, and the conductivity itself typically by 22%. Of 21 pairs of their samples that differ clearly, 15 are in the right order. A twelfth impurity gave no result. No oxide is in that check. It's much worse for dopants that give free carriers. For five in Si, 3C-SiC and GaN, the measured added resistivity is typically four times r²SCAN's, and can be far more, probably because the carriers' own scattering is left out. So these values aren't those of a crystal with that many free carriers. The change in the force constants is cut off beyond the nearest atoms, in every method alike. Against r²SCAN's own forces for a frozen sound wave, on ten dopants, that put the bonds' part of the scattering off by about 10% in the middle of the acoustic band, and by a typical factor of 1.5 (2.7 at worst) at the lowest frequencies tested, either way. Against published calculations of 12 defects, r²SCAN's added resistivity is within 40% for nine. For three shallow dopants it's about two to four times smaller than theirs, which we haven't explained."}, "results": {"r²SCAN": {"mean_conductivity_at_300_K_without_free_carriers_W_per_m_K": {"pure": 10.9, "1e17 per cm³": 10.9, "1e18 per cm³": 10.8, "1e19 per cm³": 10.7, "1e20 per cm³": 9.63, "1e21 per cm³": 6.16}, "defects_per_cm3_that_lower_it_by": {"a tenth": 8.5e+19, "half": "over 1e21"}, "with_1e20_defects_per_cm3": {"fall_at_300_K_percent": 11, "added_thermal_resistivity_at_300_K_m_K_per_kW": 12, "conductivity_at_300_K_with_part_of_the_scattering_W_per_m_K": {"the change of mass alone": 10.8, "the change of the bonds alone": 9.56}, "other_conductivities_W_per_m_K": {"along a, at 300 K": {"pure": 10.6, "with_defects": 9.4}, "along b, at 300 K": {"pure": 12.6, "with_defects": 11.2}, "across a and b, at 300 K": {"pure": 9.39, "with_defects": 8.28}, "at 200 K": {"pure": 17.6, "with_defects": 14.4}, "at 400 K": {"pure": 8.03, "with_defects": 7.38}, "at 600 K": {"pure": 5.47, "with_defects": 5.21}, "with boundaries that limit free paths to 20 nm, at 300 K": {"pure": 5.2, "with_defects": 4.74}, "with boundaries that limit free paths to 100 nm, at 300 K": {"pure": 7.6, "with_defects": 6.71}, "with boundaries that limit free paths to 1000 nm, at 300 K": {"pure": 9.68, "with_defects": 8.5}}, "below_which_half_of_the_heat_is_carried_by_relaxation_times_at_300_K": {"frequency_THz": {"pure": 2.9}, "free_path_nm": {"pure": 27}}, "mean_scattering_rates_of_phonons_at_300_K_per_ns": {"1.5 THz": {"by_the_defects": 2.4, "by_their_mass_alone": 0.0012, "by_their_bonds_alone": 2.6, "in_the_pure_crystal": 55}, "2 THz": {"by_the_defects": 8.6, "by_their_mass_alone": 0.0039, "by_their_bonds_alone": 9.8, "in_the_pure_crystal": 85}, "3 THz": {"by_the_defects": 73, "by_their_mass_alone": 0.032, "by_their_bonds_alone": 81, "in_the_pure_crystal": 170}, "4 THz": {"by_the_defects": 80, "by_their_mass_alone": 0.42, "by_their_bonds_alone": 83, "in_the_pure_crystal": 270}, "6 THz": {"by_the_defects": 59, "by_their_mass_alone": 1.8, "by_their_bonds_alone": 62, "in_the_pure_crystal": 480}, "8 THz": {"by_the_defects": 79, "by_their_mass_alone": 11, "by_their_bonds_alone": 79, "in_the_pure_crystal": 680}}}, "lowest_resonance": {"frequency_THz": 8.8}, "the_guest's_neighbours": [{"to": "1 Zr", "distance_Å": 2.03, "stretching_constant_eV_per_Å2": 13.9}, {"to": "1 Zr", "distance_Å": 2.04, "stretching_constant_eV_per_Å2": 12.2}, {"to": "1 Zr", "distance_Å": 2.1, "stretching_constant_eV_per_Å2": 8.4}, {"to": "1 O", "distance_Å": 2.68, "stretching_constant_eV_per_Å2": 4.5}, {"to": "1 O", "distance_Å": 2.72}], "O's_neighbours_in_the_pure_crystal": [{"to": "1 Zr", "distance_Å": 2.06, "stretching_constant_eV_per_Å2": 6.4}, {"to": "1 Zr", "distance_Å": 2.07, "stretching_constant_eV_per_Å2": 5.7}, {"to": "1 Zr", "distance_Å": 2.16, "stretching_constant_eV_per_Å2": 3.1}, {"to": "1 O", "distance_Å": 2.55, "stretching_constant_eV_per_Å2": 4.5}, {"to": "1 O", "distance_Å": 2.59}], "principal_stiffnesses_against_moving_that_atom_alone_eV_per_Å2": {"C": [4.5, 19.1, 35.5], "O in the pure crystal": [4.5, 13.3, 23.7]}}, "HSE06": {"mean_conductivity_at_300_K_without_free_carriers_W_per_m_K": {"pure": 10.7, "1e17 per cm³": 10.7, "1e18 per cm³": 10.7, "1e19 per cm³": 10.5, "1e20 per cm³": 9.26, "1e21 per cm³": 5.72}, "defects_per_cm3_that_lower_it_by": {"a tenth": 6.7e+19, "half": "over 1e21"}, "with_1e20_defects_per_cm3": {"fall_at_300_K_percent": 13, "added_thermal_resistivity_at_300_K_m_K_per_kW": 15, "conductivity_at_300_K_with_part_of_the_scattering_W_per_m_K": {"the change of mass alone": 10.7, "the change of the bonds alone": 9.18}, "other_conductivities_W_per_m_K": {"along a, at 300 K": {"pure": 10.7, "with_defects": 9.23}, "along b, at 300 K": {"pure": 12.0, "with_defects": 10.5}, "across a and b, at 300 K": {"pure": 9.44, "with_defects": 8.09}, "at 200 K": {"pure": 17.5, "with_defects": 13.8}, "at 400 K": {"pure": 7.95, "with_defects": 7.18}, "at 600 K": {"pure": 5.42}, "with boundaries that limit free paths to 20 nm, at 300 K": {"pure": 5.15, "with_defects": 4.65}, "with boundaries that limit free paths to 100 nm, at 300 K": {"pure": 7.5, "with_defects": 6.48}, "with boundaries that limit free paths to 1000 nm, at 300 K": {"pure": 9.53, "with_defects": 8.16}}, "below_which_half_of_the_heat_is_carried_by_relaxation_times_at_300_K": {"frequency_THz": {"pure": 2.9}, "free_path_nm": {"pure": 27}}, "mean_scattering_rates_of_phonons_at_300_K_per_ns": {"1.5 THz": {"by_the_defects": 3.7, "by_their_mass_alone": 0.001, "by_their_bonds_alone": 4.0, "in_the_pure_crystal": 54}, "2 THz": {"by_the_defects": 14, "by_their_mass_alone": 0.0034, "by_their_bonds_alone": 18, "in_the_pure_crystal": 86}, "3 THz": {"by_the_defects": 88, "by_their_mass_alone": 0.023, "by_their_bonds_alone": 82, "in_the_pure_crystal": 170}, "4 THz": {"by_the_defects": 87, "by_their_mass_alone": 0.4, "by_their_bonds_alone": 88, "in_the_pure_crystal": 280}, "6 THz": {"by_the_defects": 63, "by_their_mass_alone": 1.7, "by_their_bonds_alone": 66, "in_the_pure_crystal": 490}, "8 THz": {"by_the_defects": 84, "by_their_mass_alone": 11, "by_their_bonds_alone": 85, "in_the_pure_crystal": 690}}}, "lowest_resonance": {"frequency_THz": 2.9}, "the_guest's_neighbours": [{"to": "1 Zr", "distance_Å": 2.01, "stretching_constant_eV_per_Å2": 14.5}, {"to": "1 Zr", "distance_Å": 2.04, "stretching_constant_eV_per_Å2": 12.0}, {"to": "1 Zr", "distance_Å": 2.08, "stretching_constant_eV_per_Å2": 9.6}, {"to": "1 O", "distance_Å": 2.67, "stretching_constant_eV_per_Å2": 4.8}, {"to": "1 O"}], "O's_neighbours_in_the_pure_crystal": [{"to": "1 Zr", "distance_Å": 2.05, "stretching_constant_eV_per_Å2": 6.2}, {"to": "1 Zr", "distance_Å": 2.06, "stretching_constant_eV_per_Å2": 5.4}, {"to": "1 Zr", "distance_Å": 2.15, "stretching_constant_eV_per_Å2": 3.3}, {"to": "1 O", "distance_Å": 2.54, "stretching_constant_eV_per_Å2": 4.7}, {"to": "1 O", "distance_Å": 2.57, "stretching_constant_eV_per_Å2": 4.8}], "principal_stiffnesses_against_moving_that_atom_alone_eV_per_Å2": {"C": [4.0, 20.8, 37.2], "O in the pure crystal": [4.7, 14.0, 24.1]}}, "PBEsol": {"mean_conductivity_at_300_K_without_free_carriers_W_per_m_K": {"pure": 10.8, "1e17 per cm³": 10.8, "1e18 per cm³": 10.8, "1e19 per cm³": 10.7, "1e20 per cm³": 9.51, "1e21 per cm³": 6.01}, "defects_per_cm3_that_lower_it_by": {"a tenth": 7.7e+19, "half": "over 1e21"}, "with_1e20_defects_per_cm3": {"fall_at_300_K_percent": 12, "added_thermal_resistivity_at_300_K_m_K_per_kW": 13, "conductivity_at_300_K_with_part_of_the_scattering_W_per_m_K": {"the change of mass alone": 10.8, "the change of the bonds alone": 9.46}, "other_conductivities_W_per_m_K": {"along a, at 300 K": {"pure": 10.4, "with_defects": 9.17}, "along b, at 300 K": {"pure": 12.8, "with_defects": 11.2}, "across a and b, at 300 K": {"pure": 9.34, "with_defects": 8.15}, "at 200 K": {"pure": 17.9, "with_defects": 14.3}, "at 400 K": {"pure": 7.98, "with_defects": 7.29}, "at 600 K": {"pure": 5.42, "with_defects": 5.14}, "with boundaries that limit free paths to 20 nm, at 300 K": {"pure": 5.16, "with_defects": 4.66}, "with boundaries that limit free paths to 100 nm, at 300 K": {"pure": 7.55, "with_defects": 6.59}, "with boundaries that limit free paths to 1000 nm, at 300 K": {"pure": 9.64, "with_defects": 8.37}}, "below_which_half_of_the_heat_is_carried_by_relaxation_times_at_300_K": {"frequency_THz": {"pure": 2.8}, "free_path_nm": {"pure": 28}}, "mean_scattering_rates_of_phonons_at_300_K_per_ns": {"1.5 THz": {"by_the_defects": 2.8, "by_their_mass_alone": 0.0012, "by_their_bonds_alone": 2.9, "in_the_pure_crystal": 55}, "2 THz": {"by_the_defects": 11, "by_their_mass_alone": 0.004, "by_their_bonds_alone": 12, "in_the_pure_crystal": 86}, "3 THz": {"by_the_defects": 83, "by_their_mass_alone": 0.029, "by_their_bonds_alone": 87, "in_the_pure_crystal": 170}, "4 THz": {"by_the_defects": 85, "by_their_mass_alone": 0.45, "by_their_bonds_alone": 86, "in_the_pure_crystal": 270}, "6 THz": {"by_the_defects": 66, "by_their_mass_alone": 2.2, "by_their_bonds_alone": 69, "in_the_pure_crystal": 480}, "8 THz": {"by_the_defects": 83, "by_their_mass_alone": 12, "by_their_bonds_alone": 82, "in_the_pure_crystal": 710}}}, "lowest_resonance": {"frequency_THz": 9.5}, "the_guest's_neighbours": [{"to": "1 Zr", "distance_Å": 2.03, "stretching_constant_eV_per_Å2": 13.2}, {"to": "1 Zr", "distance_Å": 2.05, "stretching_constant_eV_per_Å2": 11.5}, {"to": "1 Zr", "distance_Å": 2.12, "stretching_constant_eV_per_Å2": 7.6}, {"to": "1 O", "distance_Å": 2.66, "stretching_constant_eV_per_Å2": 4.4}, {"to": "1 O"}], "O's_neighbours_in_the_pure_crystal": [{"to": "1 Zr", "distance_Å": 2.05, "stretching_constant_eV_per_Å2": 6.1}, {"to": "1 Zr", "distance_Å": 2.06, "stretching_constant_eV_per_Å2": 5.7}, {"to": "1 Zr", "distance_Å": 2.15, "stretching_constant_eV_per_Å2": 3.3}, {"to": "1 O", "distance_Å": 2.54}, {"to": "1 O", "distance_Å": 2.58}], "principal_stiffnesses_against_moving_that_atom_alone_eV_per_Å2": {"C": [17.3, 33.1], "O in the pure crystal": [4.2, 12.8, 23.3]}}}, "structure": {"host": {"cell_in_Å": {"r²SCAN": {"a": 5.153, "b": 5.229, "c": 5.327, "β": 99.356}, "HSE06": {"a": 5.146, "b": 5.204, "c": 5.318, "β": 99.431}, "PBEsol": {"a": 5.128, "b": 5.215, "c": 5.293, "β": 99.557}}, "sites_in_r²SCAN": [["Zr", "4e", 0.2237, 0.0419, 0.2903], ["O", "4e", 0.0506, 0.7425, 0.5215], ["O", "4e", 0.4302, 0.1654, 0.6567]], "starting_structure": "a measured one from the Crystallography Open Database"}, "the_guest's_place_in_r²SCAN_as_fractions_of_the_cell": [0.408, 0.139, 0.686], "nearby_atoms_in_r²SCAN_in_Å_from_the_guest_with_x_along_a_and_y_in_the_plane_of_a_and_b": [["C", 0.0, 0.0, 0.0], ["Zr", -1.06, 1.64, 0.55], ["Zr", 1.82, -0.92, 0.12], ["Zr", -0.56, -0.48, -1.97], ["O", -2.35, 0.65, -1.12], ["O", 1.2, -1.57, -1.87], ["O", 0.78, -2.64, 0.78], ["O", -1.74, -2.14, -0.89], ["O", -0.39, 1.18, 2.64], ["O", 0.7, 2.79, 0.86], ["O", 2.57, 0.56, 1.57], ["O", 0.58, 1.05, -2.81], ["O", -2.68, 0.56, 1.58], ["O", 2.99, 0.63, -1.09], ["Zr", -3.22, -0.92, 0.11], ["O", -2.12, -2.0, 1.75], ["Zr", -1.45, -0.48, 3.14]]}, "notes": {"on all the methods": ["These values are for this defect alone, spread at random, with no clusters or precipitates. The higher concentrations may be far more than the crystal can dissolve.", "A charged defect comes with free carriers or with other defects that balance its charge, and their own scattering is left out, as is any heat that carriers conduct. For a shallow dopant, the free carriers can scatter more than the dopant does.", "The charge's pull on the ions is included only within the supercell. In 16 tests in r²SCAN, carrying it on to 11 Å by Coulomb's law typically raised the added resistivity by about 10% (from −4 to +21%), so it's probably a little low here, unless other charges screen that pull. The rates at the lowest frequencies typically rose by half, and at most nearly threefold, while some others fell. In 56 more tests it moved the lowest resonance by over 10% in about a tenth, and at most by a factor of two.", "Spin–orbit coupling is left out.", "In r²SCAN, the added resistivity at 1e20 per cm³ changes by 1.2% without the finest mesh of wavevectors, by relaxation times, and by 4.5% if the second neighbours' own force constants come from the strain alone.", "One of the pure crystal's shear moduli can be found from its long waves in two ways, which elasticity requires to agree. As speeds of sound, they differ by 9% in r²SCAN, probably from errors in the supercell's most distant force constants. ", "The fit of r²SCAN's third-order constants leaves 11% of the cubic forces unexplained, against 3 to 6% in most of our crystals, so the pure crystal's scattering is less sure.", "The pure crystal's own force constants and scattering rates were calculated once beforehand, in 842 core-hours, which the runs below leave out.", "VASP prints its BRMIX warning once in a charged cell's first, rough run, since that starts from neutral atoms' density. That one is harmless."]}, "run_times": ["r²SCAN relaxation in VASP, 2 runs (72 atoms): 293 to 1,519 s each on 16 vCPUs (Intel Xeon).", "r²SCAN force constants in VASP, 3 runs (72 atoms): 1,619 to 4,159 s each on 16 vCPUs (Intel Xeon).", "the change in the force constants, and the supercell's stability, 4 runs: 1 to 3 s each on 4 vCPUs (AMD EPYC, Intel Xeon).", "r²SCAN relaxation in VASP (144 atoms): 739 s on 32 vCPUs (Intel Xeon).", "r²SCAN force constants in VASP, 6 runs (144 atoms): 1,077 to 3,094 s each on 32 vCPUs (AMD EPYC, Intel Xeon).", "the T-matrix, and the Boltzmann equation in phono3py, 3 runs: 122 to 195 s each on 16 vCPUs (AMD EPYC, Intel Xeon).", "the scattering's phase shifts, for any resonances, 3 runs: 65 to 78 s each on 16 vCPUs (AMD EPYC, Intel Xeon).", "HSE06 relaxation in VASP (72 atoms): 709 s on 32 vCPUs (Intel Xeon).", "HSE06 force constants in VASP, 3 runs (72 atoms): 1,772 to 3,005 s each on 32 vCPUs (AMD EPYC, Intel Xeon).", "PBEsol relaxation in VASP (72 atoms): 269 s on 16 vCPUs (Intel Xeon).", "PBEsol force constants in VASP (72 atoms): 1,443 s on 16 vCPUs (Intel Xeon)."]}